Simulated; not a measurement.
{"formula": "Mn23C6", "space_group": "Fm-3m", "property": "a calculation that gave no result", "of": {"calculation": "magnetocrystalline anisotropy", "settings": {"functional": "r2SCAN", "self-consistent": false}}, "method": {"name": "magnetocrystalline anisotropy, for the crystal as relaxed in r²SCAN", "program": "dft"}, "notes": ["The remaining notes are on the crystal's structure and ground state.", "A non-collinear magnetic order, of which none was calculated, may be lower.", "r²SCAN can give a metal moments that are too large, or that the real one lacks, and can choose the wrong order.", "r²SCAN's large moments on Mn made several metals' volumes over 5% too large in our tests."], "caution": "The crystal's structure or ground state is in some doubt; see the notes after the results.", "structure": {"cell": {"a": 10.651}, "sites": [["Mn", "4a", 0, 0, 0], ["Mn", "8c", 0.25, 0.25, 0.25], ["Mn", "32f", 0.384, 0.384, 0.384], ["Mn", "48h", 0, 0.1687, 0.1687], ["C", "24e", 0.2832, 0, 0]], "relaxed_in": "r²SCAN", "starting_structure": "a measured one from the Crystallography Open Database"}, "ground_state": {"method": "r²SCAN", "program": "dft", "energy_above_hull_meV_per_atom": 94, "magnetic_order": "ferrimagnetic", "kind_of_order_is_decided_in_this_method": false}, "notes_on_the_results": {"notes": ["The anisotropy is not settled, since the spins' response to spin–orbit coupling comes out unstable. An unstable response may be the method's fault, or the calculated collinear order may be no minimum.", "The remaining notes are on the crystal's structure and ground state.", "The magnetic order is undecided, since the lowest states are too close to rank with confidence.", "In its magnetic order, a distortion strains the crystal by up to 0.4% and shifts atoms by up to 0.10 Å, which is averaged out in the structure that is given."]}, "run_times": {"this_calculation": ["r²SCAN single point with force-theorem magnetic anisotropy, stopped by an error, 3 runs (29 atoms, 5×5×5 k-mesh, spin-polarised): 2.1 to 6.0 min each on 16 vCPUs (AMD EPYC), summing to 11 min."]}}